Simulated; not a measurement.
{"formula": "Co2CrS4", "space_group": "Imma", "property": "a calculation that gave no result", "of": {"calculation": "magnetocrystalline anisotropy", "settings": {"functional": "r2SCAN", "self-consistent": false}}, "method": {"name": "magnetocrystalline anisotropy, for the crystal as relaxed in r²SCAN", "program": "dft"}, "notes": ["The remaining notes are on the crystal's structure and ground state.", "r²SCAN's large moments can open a gap in a chalcogenide or pnictide of Fe, Co or Ni that is really a metal, as FeSe is, though a real gap may also be over twice as wide.", "r²SCAN can choose the wrong magnetic order, or give one to a crystal that really has none."], "structure": {"cell": {"a": 6.831, "b": 6.86, "c": 9.707}, "sites": [["Co", "4a", 0, 0, 0], ["Co", "4e", 0, 0.25, 0.6251], ["Cr", "4c", 0.25, 0.25, 0.25], ["S", "8h", 0, 0.0123, 0.2355], ["S", "8i", 0.2231, 0.25, 1.0045]], "relaxed_in": "r²SCAN", "starting_structure": "a calculated one from the Alexandria database"}, "ground_state": {"method": "r²SCAN", "program": "dft", "energy_above_hull_meV_per_atom": 35, "magnetic_order": "antiferromagnetic"}, "notes_on_the_results": {"notes": ["The anisotropy is not settled, since the spins' response to spin–orbit coupling comes out unstable. An unstable response may be the method's fault, or the calculated collinear order may be no minimum."]}, "run_times": {"this_calculation": ["r²SCAN single point with force-theorem magnetic anisotropy, stopped by an error, 3 runs (28 atoms, 32 k-points, spin-polarised): 75 s to 1.9 min each on 16 vCPUs (AMD EPYC), summing to 4.5 min."]}}